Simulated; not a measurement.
{"formula": "Co3B", "space_group": "Pnma", "property": "dilute substitutional solute", "of": {"solute": "Au"}, "method": {"name": "r²SCAN supercell, relaxed in a fixed cell and corrected for its strain", "program": "dft", "known_error": "In pure non-magnetic metals, plain r²SCAN missed 22 measured heats of solution by 0.13 eV on average and up to 0.5, 32 changes of volume by 0.6 Å³ and up to 3.8, with transition metals' the worst, and 18 bindings with a vacancy by 0.07 eV and up to 0.2, and all three heats at saturation were 0.3 to 0.7 eV too high; no compound was checked; no magnet was checked in this functional."}, "notes": ["One atom of Au took the place of one of Co or B in a ferromagnetic supercell of 96 atoms that repeats every 9.4 Å, and the atoms were relaxed in the fixed cell. Each of three unlike sites was calculated.", "An element's sites are numbered in the order in which the structure lists them.", "The remaining notes are on the crystal's structure and ground state.", "r²SCAN puts the magnetic metals Cr, Fe and Co too low in energy beside many of their compounds, so one that has been made can seem unstable, most of all where that element is among its competing phases.", "r²SCAN can give a metal moments that are too large, or that the real one lacks, and can choose the wrong order."], "values": {"replaces": "Co", "site": ["Co", "4c", 0.0229, 0.25, 0.1345], "heat_of_solution_from_its_element_eV": 1.49, "chemical_potential_of_the_replaced_atom_for_that_heat_from_its_element_eV": 0.0, "heat_of_solution_at_saturation_eV": 1.49, "change_of_volume_Å3_per_solute_atom": 7.4}, "structure": {"cell": {"a": 5.11, "b": 6.571, "c": 4.403}, "sites": [["Co", "4c", 0.0229, 0.25, 0.1345], ["Co", "8d", 0.1837, 0.0594, 0.6507], ["B", "4c", 0.3801, 0.25, 0.9392]], "relaxed_in": "r²SCAN", "starting_structure": "a measured one from the Crystallography Open Database"}, "ground_state": {"method": "r²SCAN", "program": "dft", "energy_above_hull_meV_per_atom": 36, "magnetic_order": "ferromagnetic"}, "notes_on_the_results": {"notes": ["Its heat of solution on Co1 is 1.49 eV, counted from fcc Au (space group Fm-3m). By these energies the host lies above a mixture of other phases, and so can't grow in equilibrium. The conditions that those would set stand in for its growth, with a chemical potential, counted from the element at 0 K, of 0.00 eV for Co. The heat would be 1.69 eV on Co2 and 4.30 eV on B. None of the compounds of Au that were calculated would form first in that growth, so the heat at saturation is the same. The higher the heat at saturation, the less dissolves. The host lies 36 meV per atom above its competing phases of other formulas, and is taken as level with them for the chemical potentials, which is a convention: setting them by the host and some of those phases could move a heat by many times that much.", "With the Au on Co1, relaxing moves the nearest atoms: 2 B by 0.17 Å outwards. The Au stays on the site, and as nearest neighbours has 2 B at 2.18 Å and 6 Co at 2.56 to 2.60 Å. By the cell's stress and the host's bulk modulus, each atom of Au would swell the crystal by 7.4 Å³, or 80% of a mean atom's volume. For the fixed cell's strain, 0.03 eV has been taken off its energy there. For a large misfit, larger cells changed the heats by up to 0.2 eV in our three tests, and may change them by more. The solute is set against the supercell relaxed without it, which lies 0.02 eV under the undistorted crystal. The Au has next to no moment. It changes the crystal's net moment by −1.52 μB.", "On Co2 the Au would change the volume by +8.2 Å³, has next to no moment, and has 3 B at 2.18 to 2.38 Å and 6 Co at 2.53 to 2.59 Å. On B it would change the volume by +20.1 Å³, has a moment of 0.16 μB along the host's, and has 9 Co at 2.32 to 2.61 Å and 1 B at 2.71 Å.", "No site between the atoms was calculated. Each cell was relaxed again after the Au had been pushed 0.3 Å off its place, so that no symmetry could hold it. That gained no more than 0.02 eV. A lower form may still have been missed. Zero-point motion and the entropy of vibrations are left out."]}, "run_times": {"this_property": ["Choice of a supercell: 1 s on 16 vCPUs (AMD EPYC).", "r²SCAN single point (16 atoms, 1,080 k-points, spin-polarised): 63 s on 16 vCPUs (AMD EPYC).", "r²SCAN single point, 2 runs (16 atoms, 1,080 k-points, spin-polarised): 40 to 55 s each on 16 vCPUs (AMD EPYC).", "r²SCAN single point, 6 runs (96 atoms, 180 k-points, spin-polarised): 11 to 39 min each on 32 vCPUs, summing to 2.4 h.", "r²SCAN relaxation in a fixed cell, 9 runs (96 atoms, 18 k-points, spin-polarised): from 4.8 min (6 steps) to 10 min (8 steps) on 16 vCPUs (AMD EPYC), summing to 64 min.", "Together these used 93 vCPU-hours.", "Its runs, timed or not, include those on the perfect crystal, but not any shared ones behind its elements' energies and its competing phases."]}}